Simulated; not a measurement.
{"material": "Ru(0001) on Pt₂Si(100) (ThH₂ structure)", "family": "metal films on silicides and a germanide", "design": {"metal": "Ru(0001)", "substrate": "Pt2Si(100)"}, "interface": "Ru(0001) on Pt₂Si(100) (ThH₂ structure)", "metal_structure": "hcp", "model": "A clean film on a clean face, at 0 K. It is strained to a common cell with at least six of its atoms to a layer, and never to a smaller one or a multiple of that, even where the two lattices match, so it usually meets the face at many different sites. The work of adhesion is the work to part them, or twice the metal's surface energy if that is less. The contact angle follows from it by the Young–Dupré equation.", "method": "r²SCAN+rVV10 with PAW at 450 eV, in the DFT code. The learned potential PET-MAD searched for the face's reconstruction and the film's placing, and DFT relaxed the lowest that it found, with the ceramic's lower half held and the film's outer layers rigid. There is no dipole correction. Each material's crystal and surface energy, and an insulator's band edges, were calculated once beforehand, and aren't among this design's timed runs.", "check_against_measurements": {"summary": "No measurement of wetting was found for these crystals, so the values are unchecked. On insulating oxides and halides, the same method's changes were 0.73 J/m² off, against 0.84 for predicting none.", "properties": {}}, "work_of_adhesion_J_per_m2": 4.17, "work_to_part_J_per_m2": 4.17, "work_to_part_before_sides_relax_J_per_m2": 4.37, "work_to_part_by_PET_MAD_J_per_m2": 3.36, "given_back_as_sides_relax_J_per_m2": {"film": 0.07, "ceramic": 0.13}, "contact_angle_degrees": 73, "metal_surface_energy_J_per_m2": 3.24, "ceramic_surface_energy_mean_of_both_faces_J_per_m2": 2.01, "first_layer_above_highest_ceramic_atom_angstrom": 2.07, "first_layer_to_nearest_ceramic_atom": {"Ru–Pt": {"least_angstrom": 2.61, "mean_angstrom": 2.7, "film_atoms": 11, "film_atoms_near_the_least": 11, "near_means_within_angstrom": 0.35}, "Ru–Si": {"least_angstrom": 2.47, "mean_angstrom": 2.93, "film_atoms": 11, "film_atoms_near_the_least": 7, "near_means_within_angstrom": 0.35}}, "in_the_top_angstrom_of_a_cell_of_the_bare_face": "1 Si and 2 Pt", "area_angstrom2": 70.0, "film_principal_strains": [0.0147, -0.003], "angle_as_laid_between_film_shortest_in_plane_bond_and_face_shortest_repeat_degrees": 23.3, "k_mesh": [4, 3, 1], "crystals": ["Pt₂Si is indexed in I4/mmm, with a = 3.935 Å, c = 5.933 Å, as DFT relaxed it. It started from the Crystallography Open Database's entry 1539010, which PET-MAD relaxed first."], "structure_relaxed_by_PET_MAD": {"cell_angstrom": [[3.935, 5.933, 0.0], [-7.869, 5.933, 0.0], [0.0, 0.0, 27.609]], "elements": ["Pt", "Pt", "Pt", "Pt", "Pt", "Pt", "Si", "Si", "Si", "Pt", "Pt", "Pt", "Pt", "Pt", "Pt", "Si", "Si", "Si", "Pt", "Pt", "Pt", "Pt", "Pt", "Pt", "Si", "Si", "Si", "Pt", "Pt", "Pt", "Pt", "Pt", "Pt", "Si", "Si", "Si", "Pt", "Pt", "Pt", "Pt", "Pt", "Pt", "Si", "Si", "Si", "Ru", "Ru", "Ru", "Ru", "Ru", "Ru", "Ru", "Ru", "Ru", "Ru", "Ru", "Ru", "Ru", "Ru", "Ru", "Ru", "Ru", "Ru", "Ru", "Ru", "Ru", "Ru", "Ru", "Ru", "Ru", "Ru", "Ru", "Ru", "Ru", "Ru", "Ru", "Ru", "Ru", "Ru", "Ru", "Ru", "Ru", "Ru", "Ru", "Ru", "Ru", "Ru", "Ru", "Ru"], "positions_angstrom": [[-5.905, 4.548, 5.615], [1.964, 4.548, 5.615], [-1.97, 4.548, 5.615], [-1.97, 7.312, 5.616], [-5.905, 7.312, 5.616], [1.964, 7.312, 5.616], [-3.938, 5.931, 5.5], [3.931, 5.931, 5.5], [-0.003, 5.931, 5.5], [-3.936, 7.428, 7.544], [-0.002, 1.495, 7.544], [-0.002, 7.428, 7.544], [-3.936, 10.369, 7.544], [-0.002, 4.436, 7.544], [-3.936, 4.436, 7.544], [-1.969, 8.898, 7.466], [1.966, 2.966, 7.466], [-1.969, 2.966, 7.466], [-5.902, 4.45, 9.503], [1.967, 4.45, 9.503], [-1.967, 4.45, 9.503], [-1.967, 7.416, 9.503], [-5.902, 7.416, 9.503], [-1.967, 1.483, 9.503], [-3.935, 5.933, 9.503], [0.0, 0.0, 9.503], [-0.0, 5.933, 9.503], [-3.952, 7.385, 11.495], [-0.012, 1.446, 11.462], [0.022, 7.442, 11.502], [-3.952, 10.347, 11.446], [0.029, 4.49, 11.491], [-3.938, 4.493, 11.514], [-1.955, 8.904, 11.487], [1.939, 2.92, 11.466], [-1.945, 3.019, 11.547], [-5.965, 4.43, 13.469], [2.005, 4.211, 13.484], [-1.909, 4.594, 13.454], [-2.0, 7.537, 13.472], [-5.981, 7.321, 13.478], [2.017, 7.497, 13.476], [-3.963, 5.955, 13.677], [3.823, 5.834, 13.54], [0.113, 5.984, 13.568], [-1.067, 6.437, 15.723], [-1.421, 9.134, 15.774], [-3.939, 10.245, 15.585], [-6.442, 11.367, 15.757], [0.699, 10.737, 15.774], [-1.777, 11.849, 15.798], [-4.227, 13.008, 15.655], [1.041, 8.125, 15.811], [0.326, 13.496, 15.664], [-2.14, 14.633, 15.805], [-4.645, 15.622, 15.746], [0.458, 6.668, 17.836], [0.089, 9.363, 17.872], [-2.403, 10.415, 17.831], [-4.856, 11.525, 17.781], [2.266, 10.956, 17.827], [-0.238, 12.066, 17.821], [-2.743, 13.133, 17.848], [-5.244, 14.204, 17.825], [-2.051, 7.722, 17.826], [-4.522, 8.836, 17.821], [-3.104, 15.846, 17.838], [-1.083, 6.49, 19.981], [-1.44, 9.186, 19.981], [-3.944, 10.265, 19.981], [-6.448, 11.344, 19.981], [0.706, 10.804, 19.981], [-1.798, 11.883, 19.981], [-4.302, 12.962, 19.981], [1.064, 8.108, 19.981], [0.348, 13.501, 19.981], [-2.156, 14.58, 19.981], [-4.659, 15.659, 19.981], [0.467, 6.669, 22.109], [0.11, 9.366, 22.109], [-2.394, 10.445, 22.109], [-4.898, 11.524, 22.109], [2.256, 10.984, 22.109], [-0.248, 12.063, 22.109], [-2.752, 13.142, 22.109], [-5.256, 14.22, 22.109], [-2.036, 7.748, 22.109], [-4.54, 8.827, 22.109], [-3.11, 15.838, 22.109]]}, "structure_relaxed_by_DFT": {"cell_angstrom": [[3.935, 5.933, 0.0], [-7.869, 5.933, 0.0], [0.0, 0.0, 27.609]], "elements": ["Pt", "Pt", "Pt", "Pt", "Pt", "Pt", "Si", "Si", "Si", "Pt", "Pt", "Pt", "Pt", "Pt", "Pt", "Si", "Si", "Si", "Pt", "Pt", "Pt", "Pt", "Pt", "Pt", "Si", "Si", "Si", "Pt", "Pt", "Pt", "Pt", "Pt", "Pt", "Si", "Si", "Si", "Pt", "Pt", "Pt", "Pt", "Pt", "Pt", "Si", "Si", "Si", "Ru", "Ru", "Ru", "Ru", "Ru", "Ru", "Ru", "Ru", "Ru", "Ru", "Ru", "Ru", "Ru", "Ru", "Ru", "Ru", "Ru", "Ru", "Ru", "Ru", "Ru", "Ru", "Ru", "Ru", "Ru", "Ru", "Ru", "Ru", "Ru", "Ru", "Ru", "Ru", "Ru", "Ru", "Ru", "Ru", "Ru", "Ru", "Ru", "Ru", "Ru", "Ru", "Ru", "Ru"], "positions_angstrom": [[-5.905, 4.548, 5.615], [1.964, 4.548, 5.615], [-1.97, 4.548, 5.615], [-1.97, 7.312, 5.616], [-5.905, 7.312, 5.616], [1.964, 7.312, 5.616], [-3.938, 5.931, 5.5], [3.931, 5.931, 5.5], [-0.003, 5.931, 5.5], [-3.936, 7.428, 7.544], [-0.002, 1.495, 7.544], [-0.002, 7.428, 7.544], [-3.936, 10.369, 7.544], [-0.002, 4.436, 7.544], [-3.936, 4.436, 7.544], [-1.969, 8.898, 7.466], [1.966, 2.966, 7.466], [-1.969, 2.966, 7.466], [-5.902, 4.45, 9.503], [1.967, 4.45, 9.503], [-1.967, 4.45, 9.503], [-1.967, 7.416, 9.503], [-5.902, 7.416, 9.503], [-1.967, 1.483, 9.503], [-3.935, 5.933, 9.503], [0.0, 0.0, 9.503], [0.0, 5.933, 9.503], [-3.943, 7.399, 11.485], [-0.008, 1.449, 11.462], [0.015, 7.425, 11.486], [-3.944, 10.346, 11.445], [0.016, 4.462, 11.48], [-3.938, 4.496, 11.501], [-1.947, 8.907, 11.455], [1.947, 2.922, 11.443], [-1.961, 2.998, 11.532], [-5.938, 4.448, 13.437], [1.994, 4.256, 13.432], [-1.926, 4.585, 13.414], [-1.985, 7.53, 13.428], [-5.954, 7.34, 13.437], [1.99, 7.404, 13.422], [-3.948, 5.968, 13.622], [3.866, 5.837, 13.522], [0.077, 5.946, 13.532], [-1.08, 6.457, 15.7], [-1.436, 9.146, 15.723], [-3.96, 10.265, 15.574], [-6.465, 11.372, 15.713], [0.702, 10.753, 15.729], [-1.784, 11.862, 15.74], [-4.255, 13.02, 15.639], [1.041, 8.135, 15.737], [0.329, 13.504, 15.633], [-2.157, 14.634, 15.728], [-4.652, 15.644, 15.699], [0.455, 6.678, 17.774], [0.074, 9.36, 17.79], [-2.406, 10.426, 17.77], [-4.887, 11.534, 17.737], [2.257, 10.965, 17.777], [-0.26, 12.072, 17.762], [-2.747, 13.133, 17.777], [-5.263, 14.217, 17.756], [-2.057, 7.728, 17.778], [-4.549, 8.836, 17.747], [-3.107, 15.836, 17.776], [-1.091, 6.493, 19.872], [-1.449, 9.19, 19.872], [-3.953, 10.268, 19.872], [-6.456, 11.347, 19.872], [0.697, 10.808, 19.872], [-1.806, 11.886, 19.872], [-4.31, 12.965, 19.872], [1.055, 8.111, 19.872], [0.34, 13.504, 19.872], [-2.164, 14.583, 19.872], [-4.668, 15.662, 19.872], [0.459, 6.672, 22.0], [0.101, 9.369, 22.0], [-2.403, 10.448, 22.0], [-4.906, 11.527, 22.0], [2.247, 10.987, 22.0], [-0.256, 12.066, 22.0], [-2.76, 13.145, 22.0], [-5.264, 14.224, 22.0], [-2.045, 7.751, 22.0], [-4.549, 8.83, 22.0], [-3.118, 15.842, 22.0]]}, "notes_on_the_results": {"warnings": ["The ceramic itself would cleave for less than the work of adhesion, at 4.01 J/m²."]}, "run_times": ["search of a film's placings with PET-MAD (89 atoms): 66 s on 16 vCPUs (AMD EPYC).", "r²SCAN+rVV10 relaxation of a slab, 5 runs (44 to 89 atoms): 33 to 644 s each on 16 vCPUs (AMD EPYC, Intel Xeon)."]}